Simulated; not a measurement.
{"formula": "Sc4CuZnGa2", "space_group": "R-3m", "property": "relaxed structure and formation energy", "method": {"name": "r²SCAN", "program": "dft", "known_error": "On alloys and other crystals with few anions or none in our tests, it missed measured formation enthalpies by 0.05 eV per atom and volumes by 1.5% on average. Its competing phases and elements may have used any of our builds. Put on one zero, their energies agreed within 0.13 meV per atom in nine of ten, but about one magnetic run in fifty ended in another state."}, "notes": ["A learned potential took the relaxation's first steps, and DFT finished it. No distortion of lower symmetry was looked for, except any that an order of spins or orbitals brings, so the crystal may be unstable against one.", "The hull is built from a list of measured and predicted phases of these elements, in the same method. Most of those were relaxed by a learned potential and then loosely by DFT, which in a few left the potential's cell as it was.", "In our tests the cohesive energies of 22 transition metals missed by 0.4 eV per atom on average, and a compound carries its elements' errors in proportion.", "The states at the Fermi level are averaged over about 0.1 eV.", "A label such as Sc1 counts that element's sites, in the structure's order.", "The formation energy is relative to hcp Sc (ferromagnetic in r²SCAN, unlike the real metal; the moments lower that metal by about 40 meV per Sc atom), fcc Cu, hcp Zn and α-Ga.", "Our list of phases has no other structure of this formula, so none was compared."], "structure": {"cell": {"a": 4.686, "c": 22.95}, "sites": [["Sc", "6c", 0, 0, 0.123], ["Sc", "6c", 0, 0, 0.3732], ["Cu", "3a", 0, 0, 0], ["Zn", "3b", 0, 0, 0.5], ["Ga", "6c", 0, 0, 0.2492]], "relaxed_in": "r²SCAN", "before_relaxation": {"source": "a calculated one from the Alexandria database", "space_group": "R-3m", "cell": {"a": 4.715, "c": 23.12}, "sites": [["Sc", "6c", 0, 0, 0.1232], ["Sc", "6c", 0, 0, 0.3733], ["Cu", "3a", 0, 0, 0], ["Zn", "3b", 0, 0, 0.5], ["Ga", "6c", 0, 0, 0.2493]]}}, "values": {"formation_energy_eV_per_atom": -0.525, "energy_above_hull_meV_per_atom": 7, "cohesive_energy_eV_per_atom": 3.92, "band_gap_eV": 0.0, "states_at_fermi_level_per_eV_per_atom": 0.66, "unenhanced_sommerfeld_coefficient_mJ_per_K2_per_mol_of_atoms": 1.55, "density_g_per_cm3": 5.12, "volume_Å3_per_atom": 18.19, "magnetic_order": "none", "dimensions_of_bonding": 3, "is_polar": false, "nearest_neighbours_Å": {"Sc–Cu": 2.82, "Sc–Ga": 2.84, "Sc–Zn": 2.89}, "neighbours": {"Sc1": "1 Cu at 2.82 Å, 4 Ga (3 at 2.85 and 1 at 2.90 Å), 3 Zn at 2.89 Å and 6 Sc (3 at 3.31 and 3 at 3.37 Å)", "Sc2": "4 Ga (1 at 2.84 and 3 at 2.89 Å), 3 Cu at 2.86 Å, 1 Zn at 2.91 Å and 6 Sc (3 at 3.27 and 3 at 3.31 Å)", "Cu": "8 Sc (2 at 2.82 and 6 at 2.86 Å) and 6 Ga at 3.32 Å", "Zn": "8 Sc (6 at 2.89 and 2 at 2.91 Å) and 6 Ga at 3.30 Å", "Ga": "8 Sc at 2.84 to 2.90 Å, 3 Zn at 3.30 Å and 3 Cu at 3.32 Å"}, "lowest_mixture_of_other_formulas": [{"formula": "Sc3Ga2", "space_group": "I4/mcm", "share_of_atoms": 0.417, "formation_energy_eV_per_atom": -0.643, "structure_is_from": "the Materials Project"}, {"formula": "ScZn", "space_group": "Pm-3m", "share_of_atoms": 0.25, "formation_energy_eV_per_atom": -0.407, "structure_is_from": "the Materials Project"}, {"formula": "ScCuGa", "space_group": "Imm2", "share_of_atoms": 0.25, "formation_energy_eV_per_atom": -0.561, "structure_is_from": "Alexandria"}, {"formula": "ScCu", "space_group": "Pm-3m", "share_of_atoms": 0.083, "formation_energy_eV_per_atom": -0.27, "structure_is_from": "the Materials Project"}], "energy_above_that_mixture_meV_per_atom": 7}, "notes_on_the_results": {"notes": ["No lower state came from starting with parallel or opposed spins."]}, "run_times": {"relaxation_and_ground_state": ["The learned potential PET-MAD, first guess at the structure, which DFT may not use (8 atoms): 15 s on 4 vCPUs (AMD EPYC).", "r²SCAN single point, 11 runs: from 8 s (8 atoms, 256 k-points, light settings) to 32 s (16 atoms, 128 k-points, spin-polarised, light settings) on 4 vCPUs (AMD EPYC), summing to 3.2 min.", "r²SCAN relaxation (8 atoms, 256 k-points, 4 steps): 15 s on 4 vCPUs (AMD EPYC).", "r²SCAN single point with band energies (8 atoms, 338 k-points, bands at 154 k-points): 14 s on 4 vCPUs (AMD EPYC).", "Together these used 16 vCPU-minutes."]}}